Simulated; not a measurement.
{"formula": "SrBi2Ta2O9", "space_group": "Aea2", "property": "orbital make-up of the electronic states", "method": {"name": "r²SCAN, with Löwdin's projections of the states", "program": "our DFT code", "known_error": "In our tests on 61 crystals, our DFT code and VASP agreed within 0.05 eV on a centre and 1 point on a share nine times in ten, but another choice of orbitals often changes a share by 10 to 60% of itself, and typically moves a centre by 0.1 eV, or by 0.3 for an early metal's d and 0.7 for a metal's p."}, "notes": ["Our DFT code projects the states on free atoms' orbitals, made orthogonal by Löwdin's method, and our own script averages over energy, so counts and shares are approximate.", "A shell's centre is the mean energy of the middle 80% of its filled states, over all its element's atoms, and its marks are the means around their 10% and 90% points. Its count includes its share of the bonds, so a formally empty shell has one too.", "What a shell has below the lowest energy that is counted, as in the 2s bands of N, O and F, is left out, so its count can be short.", "Energies are from the valence-band top, and states are counted down to −12 eV, or −17 for Bi 6s. A shell may have gaps between its marks, so its centre is a mean and needn't be a level. Weight in a distant band can pull a mark far out, and the centre too.", "The shares of the highest filled and the lowest empty state are means over any states that are degenerate with them. Those within 0.3 eV can differ, since a flatter band nearby can outweigh that state.", "The rest of the states lies in shells that aren't named, such as most elements' outer s, or in no orbital, as between the atoms. Most metals' empty p shells aren't projected on, so their neighbours' counts and shares take in part of that weight.", "The empty d shell of Sr is projected on for the shares, and not for the counts.", "The d shell of Sr is wide enough to take in part of the neighbours' states, so its weight in the filled states can be too high.", "These states are calculated without spin–orbit coupling, which would split Bi 6p and Ta 5d."], "structure": {"cell": {"a": 5.554, "b": 25.159, "c": 5.585}, "sites": [["Sr", "4a", 0, 0, 0], ["Bi", "8b", -0.0065, 0.2003, 0.1081], ["Ta", "8b", -0.0004, 0.0833, 0.5016], ["O", "4a", 0, 0, 0.4866], ["O", "8b", -0.0113, 0.158, 0.477], ["O", "8b", 0.2384, 0.076, 0.2304], ["O", "8b", 0.2405, 0.4256, 0.2508], ["O", "8b", 0.2545, 0.2499, 0.8035]], "relaxed_in": "r²SCAN", "starting_structure": "a calculated one from the Open Quantum Materials Database"}, "values": {"filled_shells": {"Bi 6s": {"electrons_per_atom": 1.7, "centre_eV": -7.93, "lower_mark_eV": -9.7, "upper_mark_eV": -0.9}, "Bi 6p": {"electrons_per_atom": 1.3, "centre_eV": -3.18, "lower_mark_eV": -4.7, "upper_mark_eV": -1.0}, "Ta 5d": {"electrons_per_atom": 2.3, "centre_eV": -3.79, "lower_mark_eV": -5.3, "upper_mark_eV": -2.0}, "O 2p": {"electrons_per_atom": 5.0, "centre_eV": -2.31, "lower_mark_eV": -4.7, "upper_mark_eV": -0.6}}, "shares_within_0.3_eV_of_the_valence_band_top_percent": {"O 2p": 89, "Bi 6s": 5, "Bi 6p": 3, "the rest": 1}, "shares_within_0.3_eV_of_the_conduction_band_bottom_percent": {"Ta 5d": 93, "O 2p": 5, "Sr 4d": 2, "the rest": 1}, "shares_of_the_highest_filled_state_percent": {"O 2p": 90, "Bi 6s": 5, "Bi 6p": 2, "Sr 4d": 1, "the rest": 1}, "shares_of_the_lowest_empty_state_percent": {"Ta 5d": 94, "Sr 4d": 3, "O 2p": 2}}, "ground_state": {"method": "r²SCAN", "program": "our DFT code", "energy_above_hull_meV_per_atom": 5, "magnetic_order": "none"}, "notes_on_the_results": {"notes": ["The remaining notes are on the crystal's structure and ground state.", "The crystal lies 5 meV per atom above another structure of this formula, a measured one (COD 1525918) in space group Cmc2_1.", "Without spin–orbit coupling, a wide gap in r²SCAN of an oxide of Bi is typically within about 10% of the measured edge of absorption."]}, "run_times": {"this_property": ["Our DFT code, r²SCAN single point with density of states, 2 runs (28 atoms, 5×5×5 k-mesh, 10×10×10 k-mesh for the density of states): 2.0 to 2.3 min each on 16 vCPUs (AMD EPYC).", "Of these, the runs added for the analysis of the shells (methods run: r²SCAN) used 32 vCPU-minutes.", "Of these, the runs added for the analysis of the band edges (methods run: r²SCAN) used 37 vCPU-minutes.", "A calculation may also rest on runs that weren't added for it."]}}